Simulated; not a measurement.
{"formula": "WNi4Pt5", "space_group": "P4/mmm", "property": "electric field gradients and quadrupole couplings", "method": {"name": "r²SCAN", "program": "dft", "known_error": "In our tests on 74 crystals, none a known magnet or with a U, 83 quadrupole couplings lay typically 10% from the measured ones, but small ones can be far off, and in four salts with nearly degenerate d orbitals Fe's Mössbauer splittings were mostly 1.6 to 3 times too large."}, "notes": ["Spin–orbit coupling is left out, which can move the gradients at and beside W and Pt. In our tests it moved some heavy elements' by next to nothing, and Bi's in Bi₂Se₃ by over half.", "The gradients are those of the magnetic state, whose order, uneven filling of the orbitals or slight distortion can give a site a gradient or an asymmetry that the structure's symmetry forbids.", "The remaining notes are on the crystal's structure and ground state.", "r²SCAN can give a metal moments that are too large, or that the real one lacks, and can choose the wrong order."], "caution": "Some of these results are doubtful; see the notes after them.", "structure": {"cell": {"a": 2.727, "c": 18.241}, "sites": [["W", "1a", 0, 0, 0], ["Ni", "2g", 0, 0, 0.2101], ["Ni", "2g", 0, 0, 0.4026], ["Pt", "1d", 0.5, 0.5, 0.5], ["Pt", "2h", 0.5, 0.5, 0.1076], ["Pt", "2h", 0.5, 0.5, 0.306]], "relaxed_in": "r²SCAN", "starting_structure": "a calculated one from the Alexandria database"}, "values": {"sites": null}, "ground_state": {"method": "r²SCAN", "program": "dft", "energy_above_hull_meV_per_atom": 48, "magnetic_order": "antiferromagnetic", "kind_of_order_is_decided_in_this_method": false}, "notes_on_the_results": {"notes": ["The gradients are for atoms at rest. Vzz is the tensor's principal value of largest size, in 10²¹ V/m², and η its asymmetry. A site's number counts its element's sites in the structure's order. None is given as a value, since a gradient at Pt didn't settle.", "At Pt1, Vzz = +7.16 along c and η = 0.", "The gradient at Pt2 didn't settle, since its Vzz of about +2.27 changes by 0.57 on a coarser mesh of k-points.", "At Pt3, Vzz = +6.91 along c and η = 0.", "By Löwdin's projections, Pt1's d orbitals hold 9.04 electrons, and dxy + dx²−y² − (dxz + dyz)/2 − dz² is −0.09, with z along the axis of Vzz; Pt3's d orbitals hold 9.02 electrons, and dxy + dx²−y² − (dxz + dyz)/2 − dz² is −0.08, with z along the axis of Vzz. These counts move charge from anions to cations, so they compare only between sites with like neighbours, and to about 0.03 electron. A positive imbalance makes Vzz more positive, but uneven p orbitals, which aren't counted, often outweigh it.", "Vzz at other sites: W +0.65, Ni1 −0.29, Ni2 +3.26. Vzz at W is unsure, since it changes much with the k-points.", "At another element's site that isn't called unsure, a coarser mesh of k-points may change the gradient by up to a quarter, or by 0.04 × 10²¹ V/m² where it is small.", "The remaining notes are on the crystal's structure and ground state.", "The magnetic order is undecided, since the lowest states are too close to rank with confidence."]}, "run_times": {"this_property": ["r²SCAN single point with electric field gradients, 2 runs (20 atoms, spin-polarised, 800 eV cutoff): 96 s (324 k-points) and 3.0 min (722 k-points) on 16 vCPUs (AMD EPYC).", "r²SCAN single point (20 atoms, 338 k-points, spin-polarised): 69 s on 16 vCPUs (AMD EPYC).", "Together these used 92 vCPU-minutes."]}}